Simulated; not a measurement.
{"formula": "ZnWO4", "space_group": "P2_1/c", "property": "phonon spectrum", "method": {"name": "harmonic phonons by finite displacements in r²SCAN", "program": "Our DFT code for the forces and phonopy 4.13 for the interpolation, with our own scripts for the force constants and sums", "known_error": "In our tests of r²SCAN, 11 of 136 crystals with a measured structure had an imaginary mode, and in 7 crystals whose lowest mode was at 20i to 73i cm⁻¹, VASP's lay within 9 cm⁻¹ of it."}, "notes": ["The force constants are from frozen waves at 8 distinct wavevectors, on a superlattice that is at least 9 Å across.", "The LO–TO splitting is from Born charges and ε∞ found by perturbation theory in our DFT code with r²SCAN.", "The zone's boundary is listed only where a wave doubles the cell.", "The dispersion's lines are in the reciprocal axes of the conventional cell, and run from Γ up to the wave that doubles the primitive cell. A point with * is interpolated, which is least sure for the lowest branches, and can make a real mode imaginary. At ζ = 0 the longitudinal modes have their shift for that direction. On a superlattice under 10 Å across, a low mode with * can be off by half or more, as one was in our test of HfVGe.", "A negative frequency is an imaginary one.", "Wavevectors q are in the reciprocal axes of the conventional cell.", "The values leave out spin–orbit coupling."], "caution": "Some of these results are doubtful; see the notes after them.", "structure": {"cell": {"a": 5.543, "b": 4.673, "c": 5.565, "beta": 112.39}, "sites": [["Zn", "2a", 0, 0, 0], ["W", "2d", 0.5, 0, 0.5], ["O", "4e", 0.1815, 0.1894, 0.3835], ["O", "4e", 0.3667, 0.7208, 0.6833]], "relaxed_in": "r²SCAN", "starting_structure": "a calculated one from the Alexandria database"}, "values": {"has_imaginary_modes": true, "most_imaginary_frequency_cm-1": -180, "most_imaginary_at": "q = (1/2, 0, 0)", "highest_frequency_cm-1": 924, "optical_frequencies_at_gamma_cm-1": [-165, -145, 69, 71, 140, 140, 169, 180, 193, 198, 216, 264, 269, 281, 282, 289, 315, 316, 325, 390, 427, 444, 448, 477, 526, 550, 561, 619, 659, 661, 693, 807, 922], "frequencies_at_zone_boundary_cm-1": {"q = (1/2, 0, 0)": [-180, -107, 61, 84, 95, 100, 145, 157, 162, 173, 189, 203, 207, 247, 247, 248, 265, 287, 313, 318, 334, 349, 382, 408, 437, 448, 502, 506, 545, 556, 618, 618, 723, 785, 828, 922], "q = (0, 1/2, 1/2)": [-123, -123, 91, 91, 128, 128, 144, 144, 170, 170, 205, 205, 208, 208, 239, 239, 268, 268, 329, 329, 361, 361, 391, 391, 416, 416, 495, 495, 539, 539, 690, 690, 715, 715, 884, 884], "q = (1/2, 1/2, 1/2)": [-111, -111, 65, 65, 86, 86, 124, 124, 183, 183, 224, 224, 232, 232, 253, 253, 299, 299, 310, 310, 360, 360, 368, 368, 425, 425, 498, 498, 557, 557, 674, 674, 715, 715, 884, 884], "q = (1/2, 0, 1/2)": [70, 70, 86, 86, 141, 141, 158, 158, 182, 182, 209, 209, 227, 227, 257, 257, 294, 294, 318, 318, 337, 337, 400, 400, 440, 440, 482, 482, 597, 597, 672, 672, 730, 730, 886, 886], "q = (0, 0, 1/2)": [72, 72, 100, 100, 124, 124, 161, 161, 169, 169, 198, 198, 219, 219, 242, 242, 304, 304, 333, 333, 352, 352, 411, 411, 446, 446, 493, 493, 588, 588, 643, 643, 742, 742, 881, 881], "q = (0, 1/2, 0)": [72, 72, 85, 85, 129, 129, 164, 164, 184, 184, 203, 203, 217, 217, 244, 244, 272, 272, 289, 289, 330, 330, 400, 400, 458, 458, 469, 469, 585, 585, 675, 675, 724, 724, 886, 886], "q = (1/2, 1/2, 0)": [75, 75, 106, 106, 131, 131, 150, 150, 168, 168, 213, 213, 232, 232, 256, 256, 273, 273, 307, 307, 371, 371, 381, 381, 448, 448, 475, 475, 587, 587, 663, 663, 711, 711, 881, 881]}, "dispersion_cm-1": {"(ζ, 0, 0)": {"ζ = 0": [-160, -145, 0, 0, 0, 69, 75, 140, 141, 170, 180, 198, 215, 264, 268, 269, 282, 289, 291, 316, 325, 325, 390, 427, 444, 477, 485, 526, 556, 561, 619, 661, 693, 807, 811, 922], "ζ = 1/4*": [-168, -124, 36, 56, 84, 89, 95, 151, 158, 164, 187, 198, 209, 255, 259, 261, 279, 283, 302, 312, 332, 332, 399, 418, 440, 461, 496, 511, 555, 556, 619, 629, 716, 792, 823, 923], "ζ = 1/2": [-180, -107, 61, 84, 95, 100, 145, 157, 162, 173, 189, 203, 207, 247, 247, 248, 265, 287, 313, 318, 334, 349, 382, 408, 437, 448, 502, 506, 545, 556, 618, 618, 723, 785, 828, 922]}, "(0, ζ, 0)": {"ζ = 0": [-165, 0, 0, 0, 58, 71, 85, 141, 148, 169, 192, 193, 216, 264, 267, 281, 282, 283, 315, 316, 325, 357, 402, 429, 444, 448, 477, 526, 550, 619, 647, 659, 693, 807, 811, 922], "ζ = 1/4*": [-80, 56, 68, 69, 85, 95, 102, 147, 167, 182, 195, 199, 207, 241, 269, 270, 272, 277, 300, 301, 326, 354, 390, 428, 443, 453, 468, 502, 561, 609, 659, 672, 699, 764, 852, 911], "ζ = 1/2": [72, 72, 85, 85, 129, 129, 164, 164, 184, 184, 203, 203, 217, 217, 244, 244, 272, 272, 289, 289, 330, 330, 400, 400, 458, 458, 469, 469, 585, 585, 675, 675, 724, 724, 886, 886]}, "(0, 0, ζ)": {"ζ = 0": [-145, 0, 0, 0, 60, 69, 131, 140, 141, 180, 192, 198, 214, 264, 269, 279, 282, 289, 310, 316, 325, 385, 390, 427, 444, 464, 477, 526, 561, 619, 636, 661, 693, 795, 807, 922], "ζ = 1/4*": [-77, 47, 65, 80, 87, 100, 130, 152, 154, 170, 191, 200, 218, 244, 263, 265, 294, 299, 312, 327, 330, 383, 390, 429, 438, 460, 480, 513, 571, 603, 644, 648, 712, 773, 838, 913], "ζ = 1/2": [72, 72, 100, 100, 124, 124, 161, 161, 169, 169, 198, 198, 219, 219, 242, 242, 304, 304, 333, 333, 352, 352, 411, 411, 446, 446, 493, 493, 588, 588, 643, 643, 742, 742, 881, 881]}}, "density_of_states": {"bin_width_cm-1": 50, "percent_of_modes": [1, 9, 8, 10, 10, 10, 8, 6, 6, 6, 1, 5, 2, 5, 3, 1, 1, 4, 1], "percent_imaginary": 2.8}, "mean_frequency_cm-1": null, "zero_point_energy_meV_per_atom": null, "vibrational_entropy_J_per_K_mol_atoms": null, "isochoric_heat_capacity_J_per_K_mol_atoms": null}, "measured": ["Measured on ZnWO4 (wolframite, P2/c): highest zone-centre phonon 906.9 cm⁻¹ (298 K, highest Raman-active mode, Ag; infrared modes not listed, Raman spectroscopy).", "Measured on ZnWO4 (wolframite, P2/c): highest zone-centre phonon 906.9 cm⁻¹ (highest Raman-active mode (Ag); infrared modes not listed, Raman spectroscopy)."], "ground_state": {"method": "r²SCAN", "program": "our DFT code", "energy_above_hull_meV_per_atom": 105, "magnetic_order": "none"}, "notes_on_the_results": {"notes": ["There are imaginary modes at 4 of the 8 wavevectors that were calculated. The lowest calculated mode is 180i cm⁻¹ at q = (1/2, 0, 0). It has 67% of its kinetic energy on O and 33% on W, and moves the atoms mostly along c. O moves furthest. So the crystal would distort at 0 K, unless zero-point motion prevents it. Heat can make such a structure stable, which harmonic phonons can't show.", "The optical frequencies at Γ are without the shift of the longitudinal modes, which takes none above the highest.", "The sums over the modes don't count as values, since they need every mode to be real. With every imaginary mode, which is 2.8% of all, taken as a real one of the same size, the sums over the zone give a mean frequency of 354 cm⁻¹, a zero-point energy of 65.9 meV per atom, and at 298 K an entropy of 21.0 and a heat capacity of 19.1 J/(K·mol of atoms). The lowest gap in the spectrum runs from 526 to 539 cm⁻¹.", "The remaining notes are on the crystal's structure and ground state.", "The crystal lies 105 meV per atom above another structure of this formula, a measured one (COD 1520641) in space group P2/c.", "At its size, the gap in r²SCAN is typically 20 to 40% too narrow, by our tests, and can be under half the real one."]}, "run_times": {"this_property": ["Our DFT code, r²SCAN single point, 25 runs (12 atoms, 192 k-points): 19 to 29 s each on 4 vCPUs (AMD EPYC), summing to 11 min.", "Our DFT code, r²SCAN single point, 66 runs (24 atoms, 96 k-points): 10 to 19 s each on 16 vCPUs (AMD EPYC), summing to 17 min.", "Our DFT code, r²SCAN DFPT permittivity and Born charges with their ground state (12 atoms, 180 k-points, further k-points of its own for the field's response): 51 s on 16 vCPUs (AMD EPYC).", "phonopy, phonon spectrum and thermal properties from given force constants (12 atoms): 4 s on 4 vCPUs (AMD EPYC).", "phonopy, phonon density of states from given force constants (12 atoms): 2 s on 4 vCPUs (AMD EPYC).", "phonopy, phonon dispersion from given force constants (12 atoms): 1 s on 4 vCPUs (AMD EPYC).", "Together these used 5.6 vCPU-hours."]}}